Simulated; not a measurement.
{"subject": "A step of wet etching: the In–N bond of InF₂(H₂O)–NHIn(OH)₂(H₂O), attacked in water by HCl, with 3 further water molecules", "context": "The cluster is a free molecule that stands for one site of InN, with no lattice to hold it. A metal starts with at most four neighbours here, fewer than it has in many solids, and so may react far more easily than its film. Its levels include its uptake of water, which is taken to be fast, so they aren't like for like with a nonmetal's. It can take up only the case's own few waters, which it shares with any second metal, so it may still have too few. The etchant is met in hydrochloric acid and the SC-2 clean. Clusters and etchants are crossed systematically, so this needn't be a workable etch, and one step's rate isn't a film's etch rate.", "cluster_smiles": "[OH][In]([OH])(<-[OH2])[NH:2][In:1](<-[OH2])([F])[F]", "etchant_smiles": "[ClH:3]", "numbered_atoms": "1 is the centre, 2 leaves it, and 3 or an atom like it attacks. Protons on N, O, S and halogens are free to move, so the names are of the starting forms.", "total_charge": 0, "method": {"search": "A learned potential (OrbMol-v2), with a correction for the solvent that we fitted to DFT, searched at random for the complexes, intermediates and saddles, with protons passing directly or by way of the other molecules. It kept only paths on which the named etchant breaks the named bond, though a water may bind the centre too, and which leave the cluster's other bonds whole. So an attack by another of the molecules, on another bond or on a capping group may be faster. It also left out structures with a further bridge to a metal, which can be much lower. Most of that search ran on a quicker network that we taught to copy the potential, which then refined the lowest. A second search tried more of the waters on each metal, and other ways of sharing them and their protons, at the minima and saddles of the likelier paths, and a third did so again at those that then seemed to decide the barrier. DFT converged those that seemed clearly lower, and ωB97M-V chose among them. B3LYP-D4 binds each of a metal's ligands about 10 kJ/mol more weakly than ωB97M-V. That, and its liking for H₃O⁺, were then allowed for in choosing those forms, the paths and the side wells. All structures are closed shells, so no path by way of radicals, or of the solid's own electrons and holes, was searched.", "structures_and_vibrations": "B3LYP-D4 in PySCF, in a C-PCM continuum of water with SMD's radii (but at least 2 Å for metals), then converged the lowest candidates, followed each saddle downhill to both its ends by relaxations in short steps, and gave the vibrations, by differences of its forces. Its basis is def2-SVP on H to F, and def2-TZVP on heavier atoms without the main groups' f functions, with diffuse functions on N, chalcogens and halogens. Every structure, vibration and energy here is from DFT or beyond. ", "energies": "Final energies are single points by PySCF, in the def2-TZVPD basis with density fitting, in SMD's continuum of water at 25 °C, with SMD18's radii for Br and I and at least 2 Å for each metal. Elements past Kr have def2's scalar-relativistic core potentials, and there is no other relativity, no spin–orbit coupling and no counterpoise correction. The second continuum is C-PCM, with 1.2 times the van der Waals radii (1.32 Å for H, and at least 2.4 Å for metals) and no surface tensions. The values in a vacuum are on the same structures. There most ions with two or more negative charges don't bind their last electrons, which only the basis holds in. CCSD(T) is a composite estimate of its basis limit in a vacuum, with ωB97M-V's solvation energy added: Hartree–Fock in quadruple zeta, MP2's correlation extrapolated from triple and quadruple zeta (both by PySCF), and Psi4's DLPNO-CCSD(T) less its local MP2 in triple zeta, with its normal cut-offs, but for a tight one on pairs and looser ones on triples. The bases are jun-cc-pV(n+d)Z for H, B to F and Al to Cl, cc-pwCVnZ for the d block, and aug-cc-pwCVnZ less its highest diffuse shell for the heavier p block, with core potentials from Cu on. The d block's outer cores and the heavier p block's d shells are correlated, and other cores are frozen. On 14 small reactions of ours, the local approximation was 0.014 eV (0.6% of their mean size) from canonical CCSD(T) on average, and at most 0.04 eV (3%), and bound every complex a little too weakly.", "charges_and_bond_orders": "Charges, Wiberg's bond orders (both in intrinsic atomic orbitals) and frontier levels are ωB97M-V's in SMD. Atoms are numbered by their lines in that point's own structure, and angles are in degrees.", "free_energies": "A free energy adds to each method's energy the zero-point and thermal terms of a rigid rotor and harmonic oscillator, with Grimme's free-rotor entropy for soft modes, at 1 mol/L. Each state is the lowest arrangement that was found for it, with no symmetry number or entropy of conformers, so values are for one bond. Changes of conformer and of hydrogen bonds, the moves of protons away from an intermediate's centre or within the reactants' and products' complexes, and a metal's uptake of water are all taken to be fast.", "barriers_and_rates": "The barrier is the largest rise in free energy along the path, from the separate reactants, their complex, or any intermediate that is reached before that rise's top. B3LYP-D4, with estimated thermal terms, judges which minima off the path are so reached. But where such a minimum seemed deep enough to raise the barrier, and its way in lay within about 30 kJ/mol of that top, ωB97M-V at 25 °C settles it for all methods. Every method's barrier is along the path that is lowest by ωB97M-V, which needn't be its own lowest. Rates are Eyring's, with no tunnelling or recrossing. The continuum is that of pure water at 25 °C at every temperature, which is a rough stand-in for a hot or concentrated bath, and its own entropy is counted in the energy. Bringing molecules together costs a gas's entropy here, so a barrier from the separate reactants probably grows too fast with temperature, by roughly 15 kJ/mol in 100 K, and these rates give no reliable activation energy."}, "known_errors": "These calculations missed their check against measurements, in every method. On 31 measured rates of molecules in water, ωB97M-V's barriers are 13 kJ/mol (17%) off on average, which is over a hundredfold in rate. It orders 49 of 53 clearly different pairs of molecules' rates rightly, but its differences are about as far off as the measured ones are large. Against 19 etch rates of Si, Ge and their compounds, each taken as one site's barrier, it's 27 kJ/mol (30%) off, and orders only 16 of 21 clear pairs rightly, so it doesn't predict selectivities. Its 22 activation energies are 30 kJ/mol (51%) too low on average. No molecule tested an oxidation, fluoride's attack on Si, or any bond of Si or Ge but Si–O, and nothing tested HfO₂, ZrO₂, a low-k film or any III–V compound but AlN. For metals, ωB97M-V's barriers are 15 kJ/mol (29%) too low on average for eight exchanges on dissolved Al and Ga. Against nine etch rates of metals' oxides they are 44 (54%) too low, and order only 8 of 14 clear pairs rightly. In our own tests, three new searches in place of the one, with an earlier and less thorough way of following them up, moved 102 barriers by 4 kJ/mol (6%) on average, 13 of them by over 10, and by at most 26. Converging and vibrating the structures again in a triple-zeta basis on every atom moved 21 smaller cases' barriers by 1.2 kJ/mol (1.4%) on average, and by at most 4. The forces leave out the grid's response. Adding it, on a finer grid, moved 34 structures' free energies by 0.3 kJ/mol on average (0.4% of a typical barrier), and by at most 3.", "separate_reactants": {"about": "The zero of every level is the cluster alone at 1 mol/L, and the etchant together with its waters at 1 mol/L, each in the continuum. That leaves out the coming together of Cl⁻ and H₃O⁺ from a dilute bath, whose free energy is +22 kJ/mol by ωB97M-V at 1 mol/L, from three waters round each. The cluster's form has NH₂(In)(In) and OH(In) in place of the named form's NH(In)(In) and OH₂(In), since none was found that is clearly lower by ωB97M-V. Its metal has taken up no more water there, so the other levels include any that it then binds.", "cluster": {"centre": "In6", "centre's_charge": 1.72, "centre's_neighbours": [{"atoms": "In6–N5", "group": "NH₂(In), which leaves", "length_ang": 2.15, "bond_order": 0.51, "charge": -1.01, "hydrogen_bonds_accepted": 0}, {"atoms": "In6–O7", "group": "OH", "length_ang": 2.069, "bond_order": 0.52, "charge": -0.91, "hydrogen_bonds_accepted": 1, "angle_from_the_leaving_atom": 108}, {"atoms": "In6–F8", "group": "F", "length_ang": 2.031, "bond_order": 0.48, "charge": -0.7, "hydrogen_bonds_accepted": 0, "angle_from_the_leaving_atom": 112}, {"atoms": "In6–F9", "group": "F", "length_ang": 2.032, "bond_order": 0.48, "charge": -0.7, "hydrogen_bonds_accepted": 0, "angle_from_the_leaving_atom": 111}], "highest_filled_eV": -10.791, "lowest_empty_eV": -0.163, "imaginary_modes_counted_as_real_per_cm": ["11i"]}, "etchant_with_its_waters": {"molecules": "Cl⁻ + H₃O⁺ + 2 H₂O", "highest_filled_eV": -9.665}}, "mechanism": "binding first: the metal takes a new group, beside its waters or in place of one, and the bond breaks afterwards", "lowest_path_found": [{"point": "the reactants' complex", "molecules": "In₂H₁₄NO₇F₂⁺ + Cl⁻", "free_energy_at_25_C_kJ_per_mol": {"ωB97M-V": -104.0, "PBE0-D3(BJ)": -82.9, "r²SCAN-D4": -103.7, "LC-ωPBE-D3(BJ)": -90.6, "ωB97M-V in C-PCM": -126.1}, "energy_without_thermal_terms_by_ωB97M-V_kJ_per_mol": -178.1, "centre": "In6", "centre's_charge": 1.61, "centre's_neighbours": [{"atoms": "In6–N5", "group": "NH₂(In), which leaves", "length_ang": 2.184, "bond_order": 0.46, "charge": -1.01, "hydrogen_bonds_accepted": 0}, {"atoms": "In6–O7", "group": "OH₂", "length_ang": 2.302, "bond_order": 0.26, "charge": -0.73, "hydrogen_bonds_accepted": 0, "angle_from_the_leaving_atom": 87}, {"atoms": "In6–F8", "group": "F", "length_ang": 2.05, "bond_order": 0.46, "charge": -0.71, "hydrogen_bonds_accepted": 0, "angle_from_the_leaving_atom": 173}, {"atoms": "In6–F9", "group": "F", "length_ang": 2.115, "bond_order": 0.37, "charge": -0.67, "hydrogen_bonds_accepted": 1, "angle_from_the_leaving_atom": 92}, {"atoms": "In6–O11", "group": "OH₂", "length_ang": 2.242, "bond_order": 0.31, "charge": -0.76, "hydrogen_bonds_accepted": 0, "angle_from_the_leaving_atom": 95}, {"atoms": "In6–O12", "group": "OH₂", "length_ang": 2.306, "bond_order": 0.26, "charge": -0.71, "hydrogen_bonds_accepted": 0, "angle_from_the_leaving_atom": 90}]}, {"point": "saddle 1", "what": "Between the two ends of its descents, In6–Cl10 forms.", "unstable_mode_per_cm": "43i", "that_mode_mostly_changes": ["In6–Cl10"], "free_energy_at_25_C_kJ_per_mol": {"ωB97M-V": -84.0, "PBE0-D3(BJ)": -54.9, "r²SCAN-D4": -81.2, "LC-ωPBE-D3(BJ)": -64.3, "ωB97M-V in C-PCM": -111.2}, "energy_without_thermal_terms_by_ωB97M-V_kJ_per_mol": -155.8, "centre": "In6", "centre's_charge": 1.52, "centre's_neighbours": [{"atoms": "In6–N5", "group": "NH₂(In), which leaves", "length_ang": 2.171, "bond_order": 0.46, "charge": -1.0, "hydrogen_bonds_accepted": 0}, {"atoms": "In6–O7", "group": "OH₂", "length_ang": 2.396, "bond_order": 0.21, "charge": -0.72, "hydrogen_bonds_accepted": 0, "angle_from_the_leaving_atom": 91}, {"atoms": "In6–F8", "group": "F", "length_ang": 2.041, "bond_order": 0.47, "charge": -0.7, "hydrogen_bonds_accepted": 0, "angle_from_the_leaving_atom": 172}, {"atoms": "In6–F9", "group": "F", "length_ang": 2.169, "bond_order": 0.31, "charge": -0.69, "hydrogen_bonds_accepted": 1, "angle_from_the_leaving_atom": 89}, {"atoms": "In6–Cl10", "group": "Cl", "length_ang": 2.905, "bond_order": 0.31, "charge": -0.66, "hydrogen_bonds_accepted": 1, "angle_from_the_leaving_atom": 83}, {"atoms": "In6–O11", "group": "OH₂", "length_ang": 2.297, "bond_order": 0.27, "charge": -0.75, "hydrogen_bonds_accepted": 0, "angle_from_the_leaving_atom": 101}, {"atoms": "In6–O12", "group": "OH₂", "length_ang": 2.4, "bond_order": 0.21, "charge": -0.73, "hydrogen_bonds_accepted": 0, "angle_from_the_leaving_atom": 87}]}, {"point": "intermediate 1", "what": "an intermediate with the bond whole, and a new group other than water on the metal", "molecules": "In₂H₁₂NO₆ClF₂ + H₂O", "free_energy_at_25_C_kJ_per_mol": {"ωB97M-V": -127.6, "PBE0-D3(BJ)": -105.7, "r²SCAN-D4": -127.5, "LC-ωPBE-D3(BJ)": -114.1, "ωB97M-V in C-PCM": -155.5}, "energy_without_thermal_terms_by_ωB97M-V_kJ_per_mol": -196.0, "centre": "In6", "centre's_charge": 1.47, "centre's_neighbours": [{"atoms": "In6–N5", "group": "NH₂(In), which leaves", "length_ang": 2.206, "bond_order": 0.43, "charge": -1.01, "hydrogen_bonds_accepted": 0}, {"atoms": "In6–F8", "group": "F", "length_ang": 2.124, "bond_order": 0.35, "charge": -0.68, "hydrogen_bonds_accepted": 1, "angle_from_the_leaving_atom": 91}, {"atoms": "In6–F9", "group": "F", "length_ang": 2.116, "bond_order": 0.36, "charge": -0.69, "hydrogen_bonds_accepted": 1, "angle_from_the_leaving_atom": 93}, {"atoms": "In6–Cl10", "group": "Cl", "length_ang": 2.479, "bond_order": 0.64, "charge": -0.57, "hydrogen_bonds_accepted": 0, "angle_from_the_leaving_atom": 98}, {"atoms": "In6–O11", "group": "OH₂", "length_ang": 2.258, "bond_order": 0.28, "charge": -0.76, "hydrogen_bonds_accepted": 0, "angle_from_the_leaving_atom": 98}, {"atoms": "In6–O12", "group": "OH₂", "length_ang": 2.319, "bond_order": 0.25, "charge": -0.71, "hydrogen_bonds_accepted": 0, "angle_from_the_leaving_atom": 176}]}, {"point": "saddle 2", "what": "Between the two ends of its descents, In6–N5 breaks and H21 moves from O12 to N5.", "unstable_mode_per_cm": "158i", "that_mode_mostly_changes": ["N5–In6", "N5–H21"], "free_energy_at_25_C_kJ_per_mol": {"ωB97M-V": -51.9, "PBE0-D3(BJ)": -36.6, "r²SCAN-D4": -59.2, "LC-ωPBE-D3(BJ)": -37.6, "ωB97M-V in C-PCM": -75.2}, "energy_without_thermal_terms_by_ωB97M-V_kJ_per_mol": -123.9, "centre": "In6", "centre's_charge": 1.49, "centre's_neighbours": [{"atoms": "In6–N5", "group": "NH₂(In), which leaves", "length_ang": 2.995, "bond_order": 0.11, "charge": -1.01, "hydrogen_bonds_accepted": 1}, {"atoms": "In6–F8", "group": "F", "length_ang": 2.102, "bond_order": 0.37, "charge": -0.67, "hydrogen_bonds_accepted": 1, "angle_from_the_leaving_atom": 78}, {"atoms": "In6–F9", "group": "F", "length_ang": 2.083, "bond_order": 0.39, "charge": -0.67, "hydrogen_bonds_accepted": 1, "angle_from_the_leaving_atom": 75}, {"atoms": "In6–Cl10", "group": "Cl", "length_ang": 2.438, "bond_order": 0.69, "charge": -0.54, "hydrogen_bonds_accepted": 0, "angle_from_the_leaving_atom": 155}, {"atoms": "In6–O11", "group": "OH", "length_ang": 2.106, "bond_order": 0.47, "charge": -0.89, "hydrogen_bonds_accepted": 1, "angle_from_the_leaving_atom": 100}, {"atoms": "In6–O12", "group": "OH₂", "length_ang": 2.257, "bond_order": 0.28, "charge": -0.73, "hydrogen_bonds_accepted": 0, "angle_from_the_leaving_atom": 61}], "other_changing_bonds": [{"atoms": "N5–H21", "length_ang": 1.793, "bond_order": 0.1}]}, {"point": "the products' complex", "molecules": "InH₆O₃ClF₂ + InH₈NO₄", "free_energy_at_25_C_kJ_per_mol": {"ωB97M-V": -126.9, "PBE0-D3(BJ)": -105.1, "r²SCAN-D4": -131.8, "LC-ωPBE-D3(BJ)": -116.5, "ωB97M-V in C-PCM": -159.2}, "energy_without_thermal_terms_by_ωB97M-V_kJ_per_mol": -191.9, "centre": "In6", "centre's_charge": 1.51, "centre's_neighbours": [{"atoms": "In6–N5", "group": "NH₃(In), which leaves", "length_ang": 5.599, "bond_order": 0, "charge": -0.81, "hydrogen_bonds_accepted": 0}, {"atoms": "In6–O4", "group": "OH₂", "length_ang": 2.324, "bond_order": 0.24, "charge": -0.72, "hydrogen_bonds_accepted": 0}, {"atoms": "In6–F8", "group": "F", "length_ang": 2.072, "bond_order": 0.42, "charge": -0.73, "hydrogen_bonds_accepted": 0}, {"atoms": "In6–F9", "group": "F", "length_ang": 2.101, "bond_order": 0.37, "charge": -0.67, "hydrogen_bonds_accepted": 1}, {"atoms": "In6–Cl10", "group": "Cl", "length_ang": 2.461, "bond_order": 0.66, "charge": -0.57, "hydrogen_bonds_accepted": 0}, {"atoms": "In6–O11", "group": "OH₂", "length_ang": 2.227, "bond_order": 0.3, "charge": -0.76, "hydrogen_bonds_accepted": 0}, {"atoms": "In6–O12", "group": "OH₂", "length_ang": 2.214, "bond_order": 0.31, "charge": -0.76, "hydrogen_bonds_accepted": 0}]}], "barrier": {"at_25_C_kJ_per_mol": {"ωB97M-V": 75.6, "PBE0-D3(BJ)": 69.1, "r²SCAN-D4": 68.4, "LC-ωPBE-D3(BJ)": 76.5, "ωB97M-V in C-PCM": 80.3}, "range_over_the_methods_kJ_per_mol": 11.9, "that_range_as_percent_of_ωB97M-V's_barrier": 16, "by_ωB97M-V_it_runs": "from intermediate 1 to saddle 2", "its_parts_by_ωB97M-V_kJ_per_mol": {"energy_in_a_vacuum": 73.7, "the_continuum": -1.6, "zero_point_energy": -1.6, "thermal_enthalpy": -4.1, "minus_T_times_entropy": 9.3}, "the_same_rise_by_the_structures'_B3LYP-D4_kJ_per_mol": 73.1}, "rates": [{"celsius": 25, "barrier_by_ωB97M-V_kJ_per_mol": 75.6, "log10_of_the_rate_per_second_with_1_mol_per_L_of_etchant_with_its_parts_together": {"ωB97M-V": -0.5, "PBE0-D3(BJ)": 0.7, "r²SCAN-D4": 0.8, "LC-ωPBE-D3(BJ)": -0.6, "ωB97M-V in C-PCM": -1.3}}, {"celsius": 80, "barrier_by_ωB97M-V_kJ_per_mol": 77.1, "log10_of_the_rate_per_second_with_1_mol_per_L_of_etchant_with_its_parts_together": {"ωB97M-V": 1.5, "PBE0-D3(BJ)": 2.4, "r²SCAN-D4": 2.5, "LC-ωPBE-D3(BJ)": 1.3, "ωB97M-V in C-PCM": 0.8}}], "net_reaction": {"about": "That bond's reaction with the neutral reagent, between separate molecules in the continuum with no explicit water, each at 1 mol/L but for water, which is pure. The form of [OH][In]([OH])(<-[OH2])[NH][In](<-[OH2])([F])[F] that is used has NH₂(In)(In) and OH(In) in place of the named form's NH(In)(In) and OH₂(In), since none was found that is clearly lower by ωB97M-V. The form of [NH2][In]([OH])([OH])<-[OH2] that is used has NH₃(In) and OH(In) in place of the named form's NH₂(In) and OH₂(In), since none was found that is clearly lower by ωB97M-V. Against eight measured equilibria, ωB97M-V's net reactions are 28 kJ/mol (109%) too favourable for the four in which HF replaces a borate's OH, and 6 (47%) off on average for the rest.", "smiles": "Cl + [OH][In]([OH])(<-[OH2])[NH][In](<-[OH2])([F])[F] >> [NH2][In]([OH])([OH])<-[OH2] + [OH2]->[In]([F])([F])[Cl]", "free_energy_at_25_C_kJ_per_mol": {"ωB97M-V": -70.4, "PBE0-D3(BJ)": -66.9, "r²SCAN-D4": -68.4, "LC-ωPBE-D3(BJ)": -65.3, "CCSD(T)": -70.6, "ωB97M-V in C-PCM": -65.3}, "energy_without_thermal_terms_by_ωB97M-V_kJ_per_mol": -60.1}, "starts_in_the_search": 11224, "series": ["MF₂(H₂O)–NHM(OH)₂(H₂O), in which what changes is the element M", "InF₂(H₂O)–NHIn(OH)₂(H₂O) with each etchant"], "structures_ang": {"the separate cluster": ["O 0.804 2.927 0.760", "In -0.358 1.436 -0.021", "O -2.125 1.765 -0.997", "O 0.964 0.552 -1.537", "N -0.626 -0.215 1.356", "In 0.046 -2.155 0.717", "O 1.174 -1.918 -1.001", "F -1.500 -3.438 0.417", "F 1.169 -3.042 2.159", "H 0.488 3.785 0.436", "H -2.077 2.602 -1.483", "H -1.624 -0.281 1.587", "H 1.851 0.950 -1.537", "H -0.151 0.016 2.237", "H 0.877 -2.516 -1.705", "H 1.088 -0.467 -1.388"], "the reactants' complex": ["O -2.563 2.739 -1.297", "In -0.946 1.582 -0.803", "O 1.030 2.159 -1.154", "O -0.835 0.402 -2.804", "N -1.032 -0.326 0.216", "In 0.805 -1.501 0.089", "O 0.858 -1.467 2.389", "F 2.415 -2.770 0.129", "F 0.721 -1.513 -2.025", "Cl 1.486 1.503 3.028", "O 2.169 0.276 0.177", "O -0.422 -3.442 0.302", "O -0.736 2.689 1.206", "H -2.885 2.486 -2.176", "H 1.226 2.125 -2.103", "H -0.245 -0.387 -2.619", "H -1.689 0.039 -3.087", "H -1.800 -0.877 -0.179", "H 1.564 -2.019 2.765", "H 1.036 -0.546 2.718", "H 0.042 -4.236 -0.014", "H 2.136 0.660 1.085", "H 1.802 1.031 -0.412", "H -1.274 -3.434 -0.168", "H -1.268 -0.180 1.201", "H -1.554 2.702 1.730", "H -0.041 2.304 1.805"], "saddle 1": ["O 0.573 2.726 -0.080", "In -1.193 1.648 -0.352", "O -2.957 2.632 -0.670", "O -1.306 1.580 1.951", "N -0.985 -0.495 -0.157", "In 0.961 -1.152 0.544", "O -0.048 -2.658 2.111", "F 2.731 -2.025 1.063", "F 0.603 -0.079 2.395", "Cl 1.645 -0.969 -2.274", "O 2.217 0.747 0.239", "O 0.511 -3.231 -0.567", "O -0.603 1.255 -2.589", "H 0.812 3.195 -0.894", "H -3.204 2.548 -1.604", "H -0.553 0.981 2.244", "H -1.149 2.441 2.370", "H -1.199 -0.954 -1.046", "H -0.315 -2.069 2.837", "H -0.866 -3.075 1.796", "H 1.012 -3.979 -0.201", "H 1.620 1.568 0.126", "H 2.629 0.624 -0.634", "H 0.882 -3.077 -1.457", "H -1.682 -0.839 0.511", "H -0.280 2.049 -3.046", "H 0.146 0.610 -2.615"], "intermediate 1": ["O -3.480 2.066 -0.093", "In -1.702 1.049 -0.216", "O -0.434 1.334 -1.857", "O -2.544 -0.792 -1.355", "N -0.902 -0.396 1.163", "In 0.693 -1.706 0.383", "O 1.812 1.934 1.531", "F -0.636 -2.497 -1.072", "F 2.204 -0.662 1.434", "Cl 0.462 -3.568 2.003", "O 1.372 -0.395 -1.325", "O 2.342 -3.018 -0.587", "O -0.608 2.763 0.842", "H -4.203 1.490 -0.386", "H -0.063 2.230 -1.846", "H -2.717 -0.610 -2.292", "H -1.845 -1.511 -1.335", "H -1.661 -0.997 1.499", "H 2.501 2.330 0.977", "H 1.969 0.953 1.484", "H 2.873 -3.524 0.051", "H 2.179 0.081 -1.072", "H 0.686 0.331 -1.578", "H 2.981 -2.506 -1.112", "H -0.546 0.089 1.992", "H -1.045 3.068 1.654", "H 0.312 2.462 1.115"], "saddle 2": ["O -2.354 2.947 0.231", "In -1.165 1.280 0.112", "O 0.284 1.569 -1.489", "O -2.408 0.304 -1.564", "N -0.944 -0.479 1.252", "In 1.909 -1.151 0.634", "O -0.984 -1.764 -2.374", "F 2.117 0.461 1.967", "F 0.797 -2.434 -0.572", "Cl 4.023 -2.327 0.936", "O 2.234 0.097 -1.032", "O 0.853 -2.230 2.312", "O 0.391 2.301 1.452", "H -3.086 2.860 -0.398", "H 1.128 0.946 -1.333", "H -1.908 -0.506 -1.892", "H -3.271 -0.016 -1.256", "H -1.597 -1.165 0.862", "H -0.293 -1.997 -1.700", "H -0.492 -1.541 -3.178", "H 0.038 -1.671 2.162", "H -0.071 1.354 -2.367", "H 2.991 0.676 -0.855", "H 1.192 -1.996 3.193", "H -1.324 -0.237 2.174", "H 1.119 1.648 1.672", "H 0.823 3.071 1.051"], "the products' complex": ["O -2.998 2.964 0.013", "In -1.641 1.419 0.204", "O -0.213 2.603 -1.192", "O 2.647 -2.978 0.326", "N -2.737 0.035 1.649", "In 2.316 -0.867 -0.589", "O -1.633 -0.121 -1.226", "F 2.874 -1.616 -2.438", "F 1.793 1.021 -1.350", "Cl 4.569 -0.217 0.156", "O 0.308 -1.731 -1.018", "O 1.429 -0.456 1.398", "O -0.076 1.556 1.598", "H -3.803 2.754 0.510", "H 0.590 2.015 -1.311", "H 1.945 -3.600 0.071", "H 3.479 -3.404 0.058", "H -3.616 -0.313 1.258", "H -0.483 -1.058 -1.105", "H -1.549 0.267 -2.110", "H 0.910 -1.209 1.723", "H -0.578 2.743 -2.080", "H 0.317 -2.245 -1.840", "H -2.164 -0.783 1.877", "H -2.960 0.501 2.533", "H 0.467 2.337 1.414", "H 0.808 0.382 1.471"]}, "run_times": ["search by a learned potential (OrbMol-v2) plus a model of solvation (27 atoms): 512 s on 32 vCPUs (AMD EPYC).", "convergence of saddles, with the descents to their ends, by B3LYP-D4 in C-PCM water, in PySCF, 3 runs (27 atoms): 826 to 1,157 s each on 16 vCPUs (AMD EPYC, Intel Xeon).", "relaxation of the lowest candidates by B3LYP-D4 in C-PCM water, in PySCF, 5 runs (27 atoms): 463 to 834 s each on 16 vCPUs (AMD EPYC, Intel Xeon).", "search by a learned potential (OrbMol-v2) plus a model of solvation, 11 runs (11 to 27 atoms): 42 to 1,078 s each on 16 vCPUs (AMD EPYC, Intel Xeon).", "vibrations by B3LYP-D4 in C-PCM water, in PySCF, 5 runs (27 atoms): 690 to 1,306 s each on 32 vCPUs (AMD EPYC, Intel Xeon).", "def2-TZVPD single points in PySCF, in four functionals in SMD water, and in ωB97M-V also in C-PCM and a vacuum, 8 runs (27 atoms): 800 to 1,104 s each on 8 vCPUs (AMD EPYC, Intel Xeon).", "relaxation of the lowest candidates by B3LYP-D4 in C-PCM water, in PySCF (16 atoms): 458 s on 8 vCPUs (AMD EPYC).", "vibrations by B3LYP-D4 in C-PCM water, in PySCF (16 atoms): 270 s on 16 vCPUs (AMD EPYC).", "relaxation of the lowest candidates by B3LYP-D4 in C-PCM water, in PySCF, 4 runs (2 to 11 atoms): 16 to 324 s each on 4 vCPUs (AMD EPYC).", "vibrations by B3LYP-D4 in C-PCM water, in PySCF, 4 runs (2 to 11 atoms): 7 to 174 s each on 4 vCPUs (AMD EPYC).", "search by a learned potential (OrbMol-v2) plus a model of solvation, 2 runs (2 to 7 atoms): 9 to 121 s each on 4 vCPUs (AMD EPYC).", "def2-TZVPD single points in PySCF, in four functionals in SMD water, and in ωB97M-V also in C-PCM and a vacuum, 5 runs (2 to 16 atoms): 9 to 333 s each on 4 vCPUs (AMD EPYC, Intel Xeon)."]}